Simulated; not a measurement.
{"formula": "NaBrCl3", "space_group": "P1", "property": "electric field gradients and quadrupole couplings", "method": {"name": "r²SCAN+rVV10", "program": "dft", "known_error": "In our tests on 74 crystals, 83 quadrupole couplings of various elements lay typically 10% from the measured ones, and within 25% four times in five, though small ones can be far off."}, "notes": ["The gradients are for atoms at rest. Vzz is the tensor's principal value of largest size. A coupling is the size of eQVzz/h, for the isotope's tabulated quadrupole moment Q (Stone, IAEA, INDC(NDS)-0833, 2021). A site's number counts its element's sites in the structure's order.", "The remaining notes are on the crystal's structure and ground state.", "The gap of a halide in r²SCAN+rVV10 is typically 25 to 35% too narrow, by our tests."], "caution": "Some of these results are doubtful; see the notes after them.", "values": {"sites": {"Na1": {"Vzz_1e21_V_per_m2": 0.74, "asymmetry": 0.85, "isotope": "23Na", "quadrupole_coupling_size_MHz": 1.86, "highest_NQR_line_MHz": 1.04}, "Na2": {"Vzz_1e21_V_per_m2": 0.88, "asymmetry": 0.36, "isotope": "23Na", "quadrupole_coupling_size_MHz": 2.22, "highest_NQR_line_MHz": 1.13}, "Br1": {"Vzz_1e21_V_per_m2": 114, "asymmetry": 0.05, "isotope": "79Br", "quadrupole_coupling_size_MHz": 849, "highest_NQR_line_MHz": 425}, "Br2": {"Vzz_1e21_V_per_m2": 118, "asymmetry": 0.2, "isotope": "79Br", "quadrupole_coupling_size_MHz": 882, "highest_NQR_line_MHz": 444}, "Cl1": {"Vzz_1e21_V_per_m2": 46.0, "asymmetry": 0.08, "Vzz_axis": "towards a neighbouring Cl", "isotope": "35Cl", "quadrupole_coupling_size_MHz": 90.8, "highest_NQR_line_MHz": 45.4}, "Cl2": {"Vzz_1e21_V_per_m2": 53.6, "asymmetry": 0.06, "Vzz_axis": "towards a neighbouring Cl", "isotope": "35Cl", "quadrupole_coupling_size_MHz": 106, "highest_NQR_line_MHz": 52.9}, "Cl3": {"Vzz_1e21_V_per_m2": 19.8, "asymmetry": 0.12, "Vzz_axis": "towards a neighbouring Br", "isotope": "35Cl", "quadrupole_coupling_size_MHz": 39.0, "highest_NQR_line_MHz": 19.6}, "Cl4": {"Vzz_1e21_V_per_m2": 41.9, "asymmetry": 0.07, "Vzz_axis": "towards a neighbouring Br", "isotope": "35Cl", "quadrupole_coupling_size_MHz": 82.8, "highest_NQR_line_MHz": 41.4}, "Cl5": {"Vzz_1e21_V_per_m2": 28.4, "asymmetry": 0.14, "Vzz_axis": "towards a neighbouring Br", "isotope": "35Cl", "quadrupole_coupling_size_MHz": 56.2, "highest_NQR_line_MHz": 28.2}, "Cl6": {"Vzz_1e21_V_per_m2": 7.82, "asymmetry": 0.53, "Vzz_axis": "towards a neighbouring Br", "isotope": "35Cl", "quadrupole_coupling_size_MHz": 15.4, "highest_NQR_line_MHz": 8.08}}}, "structure": {"cell": {"a": 5.095, "b": 7.26, "c": 7.753, "alpha": 100.03, "beta": 89.56, "gamma": 103.38}, "sites": [["Na", "1a", 0, 0, 0], ["Na", "1a", 0.4514, 0.8828, 0.4909], ["Br", "1a", 0.4023, 0.2385, 0.3227], ["Br", "1a", 0.8298, 0.4092, 0.7508], ["Cl", "1a", 0.2537, 0.7367, 0.138], ["Cl", "1a", 0.499, 0.5998, 0.9718], ["Cl", "1a", 0.592, 0.0968, 0.8235], ["Cl", "1a", 0.8002, 0.4218, 0.2744], ["Cl", "1a", 1.0238, 0.7185, 0.692], ["Cl", "1a", 0.9503, 0.9707, 0.355]], "relaxed_in": "r²SCAN+rVV10", "starting_structure": "a calculated one from the Open Quantum Materials Database"}, "ground_state": {"method": "r²SCAN+rVV10", "program": "dft", "energy_above_hull_meV_per_atom": 71, "magnetic_order": "none"}, "notes_on_the_results": {"notes": ["By Löwdin's projections, Cl1's p orbital along the axis of Vzz holds 1.18 electrons, and the two across it 1.97 each on average; Cl2's p orbital along the axis of Vzz holds 1.10 electrons, and the two across it 1.98 each on average; Cl4's p orbital along the axis of Vzz holds 1.26 electrons, and the two across it 1.98 each on average. These counts move charge from anions to cations, so they compare only between sites with like neighbours, and to about 0.03 electron. In our tests such counts followed large changes of a gradient, but not always those of about 10%.", "Where the asymmetry is near 1, Vzz's sign and axis say little.", "The remaining notes are on the crystal's structure and ground state.", "The crystal's relaxation moved far from the starting structure."]}, "run_times": {"this_property": ["r²SCAN+rVV10 single point with electric field gradients (10 atoms, 160 k-points): 31 s on 16 vCPUs (Intel Xeon).", "r²SCAN+rVV10 single point (10 atoms, 160 k-points): 24 s on 16 vCPUs (Intel Xeon).", "Together these used 15 vCPU-minutes."]}}